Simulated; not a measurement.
{"formula": "BaCa2CdS4", "space_group": "Cmcm", "property": "relaxed structure and formation energy", "method": {"name": "r²SCAN+rVV10", "program": "dft"}, "notes": ["A learned potential took the relaxation's first steps, and DFT finished it. No distortion of lower symmetry was looked for, except any that an order of spins or orbitals brings, so the crystal may be unstable against one.", "The hull is built from a list of measured and predicted phases of these elements, in the same method. Most of those were relaxed by a learned potential and then loosely by DFT, which in a few left the potential's cell as it was.", "A label such as S1 counts that element's sites, in the structure's order.", "The formation energy is relative to bcc Ba, fcc Ca, hcp Cd and orthorhombic S₈.", "Our list of phases has no other structure of this formula, so none was compared.", "The gap in r²SCAN+rVV10 is typically 20 to 30% too narrow, by our tests."], "values": {"formation_energy_eV_per_atom": -2.001, "energy_above_hull_meV_per_atom": 65, "cohesive_energy_eV_per_atom": 4.54, "band_gap_eV": 2.63, "gap_is_direct": false, "least_direct_gap_eV": 2.87, "density_g_per_cm3": 3.77, "volume_Å3_per_atom": 25.24, "magnetic_order": "none", "dimensions_of_bonding": 3, "is_polar": false, "nearest_neighbours_Å": {"Cd–S": 2.48, "Ca–S": 2.76, "Ba–S": 3.13}, "neighbours": {"Ba": "8 S (2 at 3.13, 4 at 3.23 and 2 at 3.91 Å) and 3 Cd (1 at 3.77 and 2 at 3.79 Å) [1 more S at 4.59 Å]", "Ca": "6 S at 2.76 to 3.04 Å [CaS₆ octahedron, uneven bonds, angles 85 to 98°]", "Cd": "4 S (2 at 2.48 and 2 at 2.50 Å) [CdS₄ tetrahedron, angles 101 to 111°]", "S1": "4 Ca at 2.80 Å and 2 Ba at 3.91 Å", "S2": "2 Cd at 2.50 Å (111° apart), 2 Ca at 3.04 Å and 2 Ba at 3.13 Å", "S3": "1 Cd at 2.48 Å, 3 Ca (1 at 2.76 and 2 at 2.94 Å) and 2 Ba at 3.23 Å"}, "shortest_distances_of_other_pairs_Å": {"Ca–Cd": 3.51, "Ca–Ca": 3.8}, "lowest_mixture_of_other_formulas": [{"formula": "CaS", "space_group": "Fm-3m", "share_of_atoms": 0.5, "formation_energy_eV_per_atom": -2.485, "structure_is_from": "the Materials Project"}, {"formula": "Ba2CdS3", "space_group": "Pnma", "share_of_atoms": 0.375, "formation_energy_eV_per_atom": -1.934, "structure_is_from": "the Materials Project"}, {"formula": "CdS", "space_group": "P6_3mc", "share_of_atoms": 0.125, "formation_energy_eV_per_atom": -0.786, "structure_is_from": "the Materials Project"}], "energy_above_that_mixture_meV_per_atom": 65}, "structure": {"cell": {"a": 4.13, "b": 13.89, "c": 14.076}, "sites": [["Ba", "4c", 0, 0.1229, 0.25], ["Ca", "8f", 0, 0.3727, 0.0491], ["Cd", "4c", 0, 0.8517, 0.25], ["S", "4a", 0, 0, 0], ["S", "4c", 0, 0.4532, 0.25], ["S", "8f", 0, 0.2625, 0.6143]], "relaxed_in": "r²SCAN+rVV10", "before_relaxation": {"source": "a calculated one from the Alexandria database", "space_group": "Cmcm", "cell": {"a": 4.161, "b": 14.047, "c": 14.252}, "sites": [["Ba", "4c", 0, 0.1242, 0.25], ["Ca", "8f", 0, 0.3733, 0.0483], ["Cd", "4c", 0, 0.8523, 0.25], ["S", "4a", 0, 0, 0], ["S", "4c", 0, 0.4543, 0.25], ["S", "8f", 0, 0.2617, 0.6143]]}}, "notes_on_the_results": {"notes": ["Through its 8 S, Ba shares faces with 2 Ba, edges with 10 Ca and 3 Cd, and corners with 2 Ba, 4 Ca and 2 Cd. Through its 6 S, Ca shares edges with 5 Ba, 5 Ca and 2 Cd, and corners with 2 Ba, 3 Ca (Ca–S–Ca 137 to 180°) and 1 Cd. Through its 4 S, Cd shares edges with 3 Ba and 4 Ca, and corners with 2 Ba, 2 Ca and 2 Cd (Cd–S–Cd 111°).", "No moments survive from a start with parallel spins.", "The band gap is indirect, from Γ to the zone-boundary point k = (0, 1, 0). The least direct gap lies at a point near k = (0, 0.78, 0). Here k is in the reciprocal axes of the conventional cell."], "on_the_method": {"known_error": "On compounds with a large volume per atom in our tests, it missed measured formation enthalpies by 0.06 eV per atom and volumes by 1.7% on average. Its competing phases and elements may have used any of our builds. Put on one zero, their energies agreed within 0.13 meV per atom in nine of ten, but about one magnetic run in fifty ended in another state."}}, "run_times": {"relaxation_and_ground_state": ["The learned potential PET-MAD, first guess at the structure, which DFT may not use (16 atoms): 18 s on 4 vCPUs (AMD EPYC).", "r²SCAN+rVV10 single point (16 atoms, 24 k-points, spin-polarised): 42 s on 4 vCPUs (Intel Xeon).", "r²SCAN+rVV10 single point (16 atoms, 96 k-points): 9 s on 16 vCPUs (Intel Xeon).", "r²SCAN+rVV10 relaxation (16 atoms, 24 k-points, 5 steps): 17 s on 16 vCPUs (Intel Xeon).", "r²SCAN+rVV10 single point with band energies, 2 runs (16 atoms, 24 k-points): 7 s (bands at 20 k-points) and 14 s (bands at 60 k-points) on 16 vCPUs (Intel Xeon).", "Together these used 17 vCPU-minutes."]}}